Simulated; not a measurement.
{"formula": "Mg4NiBi", "space_group": "C2/c", "property": "band gap", "method": {"name": "HSE06, without phonons or spin–orbit coupling, but for the values that name the coupling", "program": "dft", "known_error": "In our tests HSE06 closed several narrow gaps, of up to 0.3 eV, and an optical one of 0.75 eV. A zero can also be false where the real crystal has a lower symmetry."}, "values": {"band_gap_eV": 0.0, "band_gap_with_spin_orbit_eV": 0.0}, "structure": {"cell": {"a": 8.035, "b": 12.973, "c": 5.299, "beta": 104.16}, "sites": [["Mg", "8f", 0.1073, 0.157, 0.0381], ["Mg", "8f", 0.2315, 0.4352, 0.3969], ["Ni", "4e", 0, 0.002, 0.25], ["Bi", "4e", 0, 0.6426, 0.25]], "relaxed_in": "r²SCAN", "starting_structure": "a calculated one from the Alexandria database"}, "ground_state": {"method": "r²SCAN", "program": "dft", "energy_above_hull_meV_per_atom": 42, "band_gap_eV": 0.0, "band_gap_with_spin_orbit_eV": 0.0, "magnetic_order": "none"}, "notes_on_the_results": {"notes": ["When HSE06 is made self-consistent with spin–orbit coupling, there is still no gap."]}, "run_times": {"this_property": ["HSE06 single point with band energies (12 atoms, 75 k-points, bands at 9 k-points): 34 s on 16 vCPUs (AMD EPYC).", "r²SCAN+SOC single point with band energies (12 atoms, 128 k-points, with a search for the band edges over many further k-points): 39 s on 16 vCPUs (AMD EPYC).", "HSE06+SOC single point with band energies (12 atoms, 75 k-points, bands at 4 k-points): 3.7 min on 32 vCPUs (AMD EPYC).", "Together these used 2.3 vCPU-hours."]}}